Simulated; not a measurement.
{"formula": "Nb2Co7", "space_group": "Fmmm", "property": "surface energy and work function", "of": {"face": "(0 1 0)", "terminations": ["Nb2Co, with 2 Co at 1.35 Å beneath it as cut", "2 Co, with 2 Co at 0.73 Å and 2 Co at 1.45 Å beneath it as cut"]}, "method": {"name": "r²SCAN on a slab", "program": "dft", "known_error": "In our r²SCAN tests on four faces of Fe and Ni, work functions were 0.25 to 1.0 eV too low, and Fe's mean surface energy matched measurement; other magnets' are untested."}, "notes": ["The slab was started in the crystal's magnetic order, and no other was tried at the face.", "The surface stress is rough: in our test on one face of a metal, it went from 0.8 to 1.9 N/m with the mesh and the thickness.", "The moments are sizes, for each element's outermost atoms, however deep those lie. Each is within a sphere whose radius is about 0.4 of its atom's shortest bond, so a change in that bond at the face changes the value by that alone.", "The cut breaks 45.3 Nb–Co (2.63 to 2.85 Å) and 22.7 Co–Co (2.36 to 2.70 Å) bonds per nm², for the two new faces together.", "The slab's two sides differ, so its energy and stress are their means, and any pair of numbers is in the order of the terminations.", "The slab is bare and stoichiometric. A learned potential (PET-OMat) chose its cut and starting positions, from which r²SCAN relaxed it, with its middle held. A reconstruction may have been missed, and no other thickness was tried.", "The remaining notes are on the crystal's structure and ground state.", "r²SCAN puts the magnetic metals Cr, Fe and Co too low in energy beside many of their compounds, so one that has been made can seem unstable, most of all where that element is among its competing phases.", "r²SCAN can give a metal moments that are too large, or that the real one lacks, and can choose the wrong order."], "values": {"mean_surface_energy_J_per_m2": 2.64, "work_function_eV": [4.28, 4.58], "mean_tensile_surface_stress_averaged_over_directions_N_per_m": 0.8, "outer_atoms_move_out_from_slab_middle_A": [{"Nb": -0.24, "Co": -0.01}, {"Co": -0.23}], "moment_within_spheres_of_topmost_atoms_μB": [{"Co": 1.67}, {"Co": 1.97}], "their_moment_within_spheres_in_the_crystal_μB": [{"Co": 1.48}, {"Co": 1.57}]}, "structure": {"cell": {"a": 4.456, "b": 8.31, "c": 11.884}, "sites": [["Nb", "8i", 0, 0, 0.3665], ["Co", "4a", 0, 0, 0], ["Co", "8e", 0.25, 0.25, 0], ["Co", "16m", 0, 0.1625, 0.1763]], "relaxed_in": "r²SCAN", "starting_structure": "a calculated one from the Materials Cloud three-dimensional crystals database, as copied in the data set Massive Atomic Diversity", "slab": {"atoms": 27, "thickness_A": 12.5, "surface_cell": {"a": 4.46, "b": 6.35, "gamma": 69.4}}}, "ground_state": {"method": "r²SCAN", "program": "dft", "energy_above_hull_meV_per_atom": 11, "magnetic_order": "ferromagnetic"}, "notes_on_the_results": {"notes": ["The remaining notes are on the crystal's structure and ground state.", "The crystal's relaxation began in space group C2/m with 9 atoms in the primitive cell, and ended within 0.03 Å of the higher symmetry of space group Fmmm."]}, "run_times": {"this_property": ["The learned potential PET-OMat, first guess at the structure, which DFT may not use (9 atoms): 9 s on 4 vCPUs (Intel Xeon).", "The learned potential PET-OMat, screening and relaxations of candidate slabs, 4 runs (at most 96 atoms): from 39 s (1 face) to 3.9 min (13 faces) on 16 vCPUs, summing to 6.8 min.", "r²SCAN relaxation in a fixed cell, 4 runs (spin-polarised, cell with vacuum): from 6.5 min (18 atoms, 81 k-points, 6 steps) to 61 min (54 atoms, 24 k-points, 7 steps) on 16 vCPUs, summing to 1.9 h.", "r²SCAN single point, 7 runs (spin-polarised): from 4.0 min (18 atoms, 169 k-points, cell with vacuum) to 70 min (18 atoms, 1,080 k-points) on 16 vCPUs, summing to 2.2 h.", "r²SCAN single point (54 atoms, 60 k-points, spin-polarised, cell with vacuum): 17 min on 32 vCPUs (AMD EPYC).", "Together these used 78 vCPU-hours.", "These runs were for 4 cuts of its faces together."]}}